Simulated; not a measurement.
{"formula": "BaCoSi2", "space_group": "R-3m", "property": "orbital make-up of the electronic states", "method": {"name": "r²SCAN, with Löwdin's projections of the states", "program": "our DFT code", "known_error": "In our tests on 61 crystals, our DFT code and VASP agreed within 0.05 eV on a centre and 1 point on a share nine times in ten, but another choice of orbitals often changes a share by 10 to 60% of itself, and typically moves a centre by 0.1 eV, or by 0.3 for an early metal's d and 0.7 for a metal's p."}, "notes": ["Our DFT code projects the states on free atoms' orbitals, made orthogonal by Löwdin's method, and our own script averages over energy, so counts and shares are approximate.", "A shell's centre is the mean energy of the middle 80% of its filled states, over all its element's atoms, and its marks are the means around their 10% and 90% points. Its count includes its share of the bonds, so a formally empty shell has one too.", "Energies are from the Fermi level, and states are counted down to −12 eV, or −17 for Ba 5p and Si 3p. A shell may have gaps between its marks, so its centre is a mean and needn't be a level. Weight in a distant band can pull a mark far out, and the centre too.", "Densities of states are of both spins, and are converged to about 5%, except beside narrow peaks and in dips. Those at the Fermi level are averaged over about 0.1 eV, so beside a steep edge they take in its tail.", "The rest of the states lies in shells that aren't named, such as most elements' outer s, or in no orbital, as between the atoms. Most metals' empty p shells aren't projected on, so their neighbours' counts and shares take in part of that weight.", "The empty d shell of Ba is projected on for the shares, and not for the counts.", "The d shell of Ba is wide enough to take in part of the neighbours' states, so its weight at the Fermi level can be too high.", "These states are calculated without spin–orbit coupling, which would split Ba 5p.", "The remaining notes are on the crystal's structure and ground state.", "r²SCAN puts the magnetic metals Cr, Fe and Co too low in energy beside many of their compounds, so one that has been made can seem unstable, most of all where that element is among its competing phases.", "r²SCAN can give a metal moments that are too large, or that the real one lacks, and can choose the wrong order."], "values": {"filled_shells": {"Ba 5p": {"electrons_per_atom": 5.9, "centre_eV": -13.72, "lower_mark_eV": -14.2, "upper_mark_eV": -12.7}, "Co 3d": {"electrons_per_atom": 8.1, "centre_eV": -1.9, "lower_mark_eV": -4.0, "upper_mark_eV": -0.8}, "Si 3p": {"electrons_per_atom": 3.2, "centre_eV": -3.64, "lower_mark_eV": -8.7, "upper_mark_eV": -0.8}}, "states_at_the_fermi_level_per_eV_per_atom": 0.41, "mean_states_per_eV_per_atom_in_ranges_from_the_fermi_level": {"−1.5 to 0 eV": 0.82, "−0.3 to 0 eV": 0.4, "0 to 0.3 eV": 0.51, "0 to 1.5 eV": 0.46}, "shares_at_the_fermi_level_percent": {"Ba 5d": 36, "Si 3p": 29, "Co 3d": 24, "the rest": 11}, "states_at_the_fermi_level_per_eV_per_atom_of_its_element": {"Ba 5d": 0.59, "Co 3d": 0.4, "Si 3p": 0.23}}, "structure": {"cell": {"a": 3.933, "c": 18.134}, "sites": [["Ba", "3a", 0, 0, 0], ["Co", "3b", 0, 0, 0.5], ["Si", "6c", 0, 0, 0.1974]], "relaxed_in": "r²SCAN", "starting_structure": "a calculated one from the Alexandria database"}, "ground_state": {"method": "r²SCAN", "program": "our DFT code", "energy_above_hull_meV_per_atom": 88, "magnetic_order": "antiferromagnetic"}, "notes_on_the_results": {"notes": ["Within 1.5 eV of the Fermi level the density of states, per eV and atom and averaged over about 0.1 eV, is highest (1.77) at −1.10 eV. It stays above half of that from −1.28 to −0.68 eV. Within 1.5 eV of the Fermi level it is lowest (0.30) at the upper end of that range.", "The remaining notes are on the crystal's structure and ground state.", "Another structure of this formula, one from Alexandria in space group Pmmn, lies 44 meV per atom below the crystal."]}, "run_times": {"this_property": ["Our DFT code, r²SCAN single point with density of states, 2 runs (8 atoms, 11×11×11 k-mesh, 19×19×19 k-mesh for the density of states, spin-polarised): 55 to 56 s each on 16 vCPUs (Intel Xeon).", "Of these, the runs added for the analysis of the shells (methods run: r²SCAN) used 15 vCPU-minutes.", "Of these, the runs added for the analysis of the Fermi level (methods run: r²SCAN) used 15 vCPU-minutes.", "A calculation may also rest on runs that weren't added for it."]}}